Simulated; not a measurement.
{"formula": "CsTmZnSe3", "space_group": "Cmcm", "property": "point defect", "of": {"defect": "Ni on Zn's site"}, "method": {"name": "HSE06 supercell at one k-point, with the atoms held where r²SCAN+rVV10 left them after a search in PBEsol, and corrected for its size", "program": "VASP 6.6.1, with our DFT code for the band gap and the permittivities, and pydefect 0.10.1 for the correction", "known_error": "Twelve levels of V to Ni in five semiconductors, none an oxide or halide, lay 0.2 eV too near the valence band on average and up to 0.75."}, "notes": ["Charges from +2 to −2 were calculated, in a supercell of 48 atoms whose images lie 10.0 Å apart. There, at one mean-value k-point, away from Γ, VASP relaxed 23 defect structures with PBEsol, and then, with r²SCAN+rVV10, the best at each charge that the defect held. A relaxation stops, often at its first step in the second functional, once it is predicted to gain under 4 meV more in the first or 8 meV in the second, and that gain is counted. One that runs out of steps may have up to 50 meV left. The size correction (after Kumagai and Oba) uses a static permittivity of 6.7 to 12.2 by axis.", "VASP then ran HSE06 on four of the defect's structures and on the perfect cell, with the atoms held. Those are the states that were stable in r²SCAN or might become so, with any other spin that lay lowest in PBEsol but that neither of the two could hold, and the hybrid hasn't tested any other charge. The valence-band top is the perfect cell's highest level, moved by r²SCAN's step from its k-point to the true top, and the gap of 3.1 eV is HSE06's by our DFT code. The 4f electrons of Tm are held in the core, so any band edge, level or trapping that they would bring is left out.", "Where Ni has a partly filled d or f shell, its levels are less sure, since its structures and spins come from semilocal functionals, and a hybrid too can misplace such a shell.", "An electron that might trap itself beside it wasn't sought. Only the nearest neighbours are listed, so longer bonds may be left out.", "The remaining notes are on the crystal's structure and ground state.", "Tm is calculated as trivalent, with its 4f electrons held in the core, so their moment and levels are left out. Its PAW file is pslibrary's, regenerated with an added f projector that was set by agreement with VASP.", "Tm's empty 4f level may really lie below the conduction band, and narrow the gap.", "The gap in r²SCAN+rVV10 is usually too narrow, unless a real 4f level lies inside it."], "caution": "Some of these results are doubtful; see the notes after them.", "values": {"host_band_gap_eV": 3.07, "stable_charges": [0, -1], "transition_levels": [{"charges": "0/-1", "above_valence_band_eV": 1.49, "below_conduction_band_eV": 1.57}]}, "structure": {"cell": {"a": 4.08, "b": 15.806, "c": 10.761}, "sites": [["Cs", "4c", 0, 0.2583, 0.25], ["Tm", "4a", 0, 0, 0], ["Zn", "4c", 0, 0.5407, 0.25], ["Se", "4c", 0, 0.946, 0.25], ["Se", "8f", 0, 0.3822, 0.5556]], "relaxed_in": "r²SCAN+rVV10", "starting_structure": "a measured one from the Crystallography Open Database"}, "ground_state": {"method": "r²SCAN+rVV10", "program": "our DFT code", "energy_above_hull_meV_per_atom": 0, "magnetic_order_without_4f_moments": "none"}, "notes_on_the_results": {"notes": ["As the Fermi level rises through the gap, the defect's charge goes from 0 to −1. (0/−1) lies 1.49 eV above the valence-band top and 1.57 eV below the conduction-band bottom. No positive state was found to be stable in the gap (though the crossing (+1/0) lies only 0.15 eV inside the valence band).", "Counting from the valence-band top, the study from r²SCAN+rVV10's energies, in the same gap, has (+1/0) at 0.26 eV; (0/−1) at 1.51 eV; (−1/−2) at 2.57 eV.", "At a charge of 0, with two unpaired electrons and 85% of the atoms' spin on one Ni, it has 4 Se at 2.39 to 2.48 Å, where Zn had 4 Se at 2.42 to 2.53 Å. At a charge of −1, with one unpaired electron and 95% of the atoms' spin on one Ni, it has 4 Se at 2.43 to 2.50 Å, where Zn had 4 Se at 2.42 to 2.53 Å.", "HSE06 often makes so wide a gap too narrow, by a few tenths of an eV or, in the widest, by over 2 eV, so levels may lie further from one edge or both than is given, and one just inside the true gap may be missed."]}, "run_times": {"this_property": ["Our DFT code, r²SCAN single point, 2 runs (12 atoms): 14 s (48 k-points) and 20 s (120 k-points) on 4 vCPUs (Intel Xeon).", "Our DFT code, r²SCAN single point with band energies (12 atoms, 48 k-points, bands at 52 k-points): 13 s on 16 vCPUs (Intel Xeon).", "Our DFT code, r²SCAN single point with band energies, 2 runs (12 atoms): 13 s (48 k-points, bands at 8 k-points) and 27 s (81 k-points, bands at 4 k-points) on 4 vCPUs (Intel Xeon).", "Our DFT code, HSE06 single point with band energies (12 atoms, 48 k-points, bands at 1 k-point): 2.8 min on 16 vCPUs (Intel Xeon).", "Our DFT code, r²SCAN DFPT Γ-point phonons, permittivity and Born charges with their ground state (12 atoms, 81 k-points, 768-point k-mesh for the field's response in a reduced basis): 26 min on 16 vCPUs (Intel Xeon).", "pydefect, finite-size charge corrections, 26 runs: 2 to 5 s each on 4 vCPUs, summing to 74 s.", "Its runs, timed or not, include those on the perfect crystal, and the semilocal search for the defect's structures."]}}